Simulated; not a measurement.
{"film": "amorphous In–Ga oxide (In:Ga = 1:1)", "defect": "an oxygen vacancy", "method": "Plane-wave PAW DFT in VASP 6.6.1, with the potentials In_d, Ga_d_GW, Zn, O and H, at 450 eV, in a periodic amorphous cell of about 72 metal atoms, made self-consistent at the one k-point (¼, ¼, ¼). Each run begins with a rough one in PBEsol, which in a charged cell gives a BRMIX warning, as it starts from neutral atoms. Every run is a single point at a structure that r²SCAN relaxed in our DFT code, in a cell that a learned potential had quenched. A defect's structure is a minimum from a search about one site. It needn't be the lowest there, nor its charge the stable one. The cell has one defect for about 100 O, and a uniform background cancels any charge. Its O are matched to the perfect film's by the least movement, which also names any vacant site, and a distance from the defect is from the nearest of that site and its H. r²SCAN and LAK are meta-GGAs, and HSE06 is a screened hybrid. A quadrupole coupling, as NMR sees it, is C_Q = eQV_zz/h, where V_zz is the largest principal value in size of the electric field gradient at the nucleus, with the atoms at rest and no spin. η is that tensor's asymmetry, from 0 to 1, and near 1 the sign of C_Q means little. Q is 2.85783 for ²H, −25.58 for ¹⁷O, 772 for ¹¹⁵In, 107 for ⁷¹Ga and 122 for ⁶⁷Zn, in mb (Pyykkö, Mol. Phys. 116, 1328, 2018), the last good to 8%. The cores are frozen, so their polarisation is left out. The atoms described are any H, any hydroxyl's O, the nearest metal to any H on metal and, where electrons are trapped, the nearby metal or pair of metals whose spheres gain most s electrons in r²SCAN. Beside an H, those must also match the metals that hold the electrons in our DFT code. If that leaves no O or no metal, the most changed one is added, which is that within 4 Å whose 1s level the defect moves most, up or down. In, Ga and Zn count as bonded to O within 2.65, 2.35 and 2.5 Å, and to H within 2.45, 2.2 and 2.25, and H to O within 1.3.", "film's_making": "The film is modelled by 8 cubic, periodic and stoichiometric cells of 180 atoms, with no surface and no hydrogen of their own. A learned potential cooled each from a melt, at 10 K/ps from 1,900 to 700 K, at no pressure. r²SCAN relaxed the cells to zero pressure, though a cube keeps a shear stress of about 1 GPa, and aged them: it put a vacancy (neutral, and +2) or a proton at each O, or a hydride beside each metal atom, relaxed, undid that and relaxed again, and kept any form that was over 0.04 eV lower with no O–O or metal–metal bond. A wider search can still find lower ones. A sputtered or ALD film isn't made so, and its structure may differ.", "known_errors": "Against PySCF's r²SCAN with all electrons in 11 small molecules, the gradients at In, Ga and Zn were on average 10 to 12% too small with the usual potentials, and 2 to 4% with semicore ones, which free the next s and p shells. With either they were about 4% too small at O, and 3% too large at H. In four cells of amorphous InGaZnO₄, semicore potentials raised In's by 10%, Ga's by 9% and Zn's by 4%. No value here is corrected for that. In five defects' cells with the usual potentials, a cutoff of 600 eV or four k-points moved an element's in r²SCAN by under 1% on average. No larger cell was tried, and no second code has repeated a film.", "lab_check": "Against seven measured couplings of Zn, Ga and O in crystalline oxides and hydroxides, r²SCAN's median miss was 20%, which misses our bar of 15%, LAK's 20% and HSE06's 18%. r²SCAN's were 20 to 26% too small at three Ga, 43% at the one Zn, and up to 17% too large at three O. With semicore potentials, which we tried afterwards, its median miss was 18%. We found none at In or H, or in a film.", "series": "Quadrupole couplings: oxygen vacancies in amorphous In–Ga oxide (In:Ga = 1:1)", "cell": {"name": "cell 7, site 74", "atoms_with_no_defect": "In36 Ga36 O108", "side_Å": 13.26, "film's_density_g/cm³": 6.02}, "charge": "0", "metals_about_the_vacant_site_in_the_perfect_film": "In3Ga", "atoms_within_4_Å_of_the_defect_or_described_below,_by_their_numbers_in_this_cell,_xyz_in_Å": "the vacant site: 0.00 0.00 0.00; Ga 64: -0.21 1.54 -0.24; In 21: 0.88 0.07 1.89; In 25: 1.26 -0.33 -2.24; O 122: 1.29 1.64 -1.55; In 6: -1.48 -2.00 0.82; O 74: 0.13 -1.83 1.99; O 174: 0.20 -2.09 -1.71; O 116: -1.83 1.78 -1.25; O 110: -0.86 1.01 2.79; O 176: 2.50 1.50 1.25; O 96: 2.64 -1.25 1.46; O 144: -2.62 -1.82 -0.82; O 163: 0.30 3.23 0.62; O 136: 3.22 -0.45 -1.47; Ga 39: 3.44 1.05 -0.32; O 120: -0.43 -0.37 -3.69; O 171: -3.24 -0.96 1.60; Ga 36: 0.68 -3.74 -1.00", "nuclei": [{"nucleus": "¹⁷O of atom 163", "is": "the most changed O within 4 Å", "neighbours_(and_how_many_O_each_metal_has)": "Ga at 1.83 Å (4 O), Ga at 1.92 Å (4 O), Ga at 1.96 Å (3 O)", "from_the_defect_Å": 3.3, "in_the_perfect_film": "Ga at 1.85 Å (4 O), Ga at 1.88 Å (4 O), Ga at 1.95 Å (4 O)", "moved_from_there_Å": 0.06, "in_the_perfect_film_in_r²SCAN": {"C_Q_MHz": 7.17, "η": 0.19}, "C_Q_MHz": {"r²SCAN": 6.85, "LAK": 6.51, "HSE06": 7.02}, "η": {"r²SCAN": 0.19, "LAK": 0.2, "HSE06": 0.19}}, {"nucleus": "⁷¹Ga of atom 64", "is": "a metal with a share of the trapped electrons", "neighbours": "O at 1.93, 1.96 and 2.00 Å; nearest metal In at 2.80 Å", "from_the_defect_Å": 1.57, "in_the_perfect_film": "O at 1.85, 1.86, 1.88 and 1.90 Å; nearest metal In at 3.00 Å", "moved_from_there_Å": 0.33, "s_electrons_gained_in_r²SCAN": 0.15, "in_the_perfect_film_in_r²SCAN": {"C_Q_MHz": 15.4, "η": 0.32}, "C_Q_MHz": {"r²SCAN": -15.4, "LAK": -17.3, "HSE06": -16.3}, "η": {"r²SCAN": 0.97, "LAK": 0.87, "HSE06": 0.94}}, {"nucleus": "¹¹⁵In of atom 21", "is": "a metal with a share of the trapped electrons", "neighbours": "O at 2.05, 2.18, 2.19, 2.24 and 2.26 Å; nearest metal Ga at 2.80 Å", "from_the_defect_Å": 2.08, "in_the_perfect_film": "O at 2.03, 2.16, 2.16, 2.18, 2.22 and 2.23 Å; nearest metal In at 3.12 Å", "moved_from_there_Å": 0.18, "s_electrons_gained_in_r²SCAN": 0.05, "in_the_perfect_film_in_r²SCAN": {"C_Q_MHz": 115, "η": 0.95}, "C_Q_MHz": {"r²SCAN": 114, "LAK": 110, "HSE06": 118}, "η": {"r²SCAN": 0.46, "LAK": 0.53, "HSE06": 0.47}}], "other_atoms_within_4_Å": {"columns": "the atom (and its neighbours), its distance from the defect in Å, C_Q in MHz in the perfect film in r²SCAN, the same here in r²SCAN, LAK and HSE06, and η here in r²SCAN", "rows": ["In 25 (5 O, was 6 O) 2.59 -151 200 196 209 0.85", "O 122 (InGa2) 2.60 4.01 3.30 3.13 3.42 0.92", "In 6 (5 O, was 6 O) 2.63 -500 -469 -466 -498 0.43", "O 74 (In2Ga) 2.70 4.89 5.32 4.84 5.58 0.57", "O 174 (InGa2) 2.71 4.69 4.91 4.62 5.10 0.09", "O 116 (InGa2) 2.85 6.36 6.14 5.72 6.43 0.32", "O 110 (In2Ga) 3.09 5.03 5.11 4.70 5.42 0.30", "O 176 (In2Ga2, was InGa2) 3.18 -4.47 -4.31 -4.15 -4.47 0.67", "O 96 (In3) 3.27 4.16 4.34 3.96 4.55 0.55", "O 144 (In2Ga) 3.29 2.03 1.81 1.59 1.95 0.46", "O 136 (In3Ga) 3.57 -2.26 -2.23 -2.20 -2.23 0.70", "Ga 39 (4 O) 3.61 12.6 15.2 15.6 15.9 0.40", "O 120 (In2Ga2) 3.74 2.97 2.47 2.45 2.42 0.37", "O 171 (In3Ga) 3.74 -1.79 -1.62 -1.52 -1.71 0.66", "Ga 36 (4 O) 3.93 18.7 20.1 20.1 20.8 0.21"]}, "run_times": ["r²SCAN ground state, with core levels and field gradients, in VASP, 2 runs (179 to 180 atoms): 503 to 663 s each on 16 vCPUs (AMD EPYC).", "LAK ground state, with core levels and field gradients, in VASP (179 atoms): 1,135 s on 16 vCPUs (AMD EPYC).", "HSE06 ground state, with core levels and field gradients, in VASP (179 atoms): 2,699 s on 16 vCPUs (AMD EPYC)."]}